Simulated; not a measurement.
{"reaction": "NiCl2(NCMe) → NiCl2 + MeCN", "what": "Loss of NCMe from (acetonitrile)dichloronickel as a neutral molecule, in the gas", "ligands": {"NCMe": "acetonitrile"}, "about": "Each species is calculated as one uncharged molecule in vacuum, in its lowest form found, whatever its form in a real solid, liquid or vapour. Molecules are chosen to fill series, and some have never been made.", "series": ["Loss of NCMe from MCl2(NCMe) as a neutral molecule, in the gas", "Loss of L from NiCl2L as a neutral molecule, in the gas"], "method": {"program": "The DFT code, in Gaussian basis sets, with all electrons and scalar relativity (X2C).", "structures": "Shapes, conformers and spins were searched with the learned potential OrbMol-v2. The lowest few of each spin were then relaxed in PBE0-D3(BJ), which also gave the harmonic vibrations. That used x2c-TZVPPall on C and H, and the energies' basis on other atoms.", "energies": "Single points on those structures, each with a search for lower electronic states, in x2c-TZVPPall (quadruple zeta from K on) with added diffuse functions, and with no counterpoise correction. Open shells are unrestricted, and so is a singlet where that lowers it. Each species has the spin that is lowest in ωB97M-V, which is the main method. ωB97M(2) is a double hybrid. Its second-order term can fail badly for a partly filled d shell, above all in the first row.", "CCSD(T)": "On restricted Hartree–Fock orbitals, in x2c-TZVPPall, plus MP2's change on going to x2c-QZVPPall with added diffuse functions. Hf to Hg instead have cc-pwCVTZ-PP and cc-pwCVQZ-PP, with core potentials. The valence is correlated, with any shells just under it, and the rest is frozen. It isn't extrapolated to a complete basis. Where CCSD(T)'s reference wasn't Hartree–Fock's lowest determinant, both runs of MP2 kept that reference, by maximum overlap. ", "thermal_terms": "An ideal gas at 1 bar, of rigid rotors with PBE0-D3(BJ)'s unscaled harmonic vibrations. The entropy of modes under about 100 cm⁻¹ is damped by Grimme's formula. Only one conformer counts, so entropies and free energies of floppy molecules are rough. All the methods share these terms, and the spin–orbit shift.", "charges_and_bond_orders": "Intrinsic charges and spin populations come from the DFT code's own form of intrinsic atomic orbitals, and bond orders are Wiberg–Mayer indices in similar orbitals.", "spin_orbit_coupling": "Only degenerate radicals' first-order lowering is counted, from their PBE0 orbitals, or for a free atom from the DFT code's built-in PBE atom."}, "check_against_measurements": "On 25 measured binding enthalpies of neutral ligands (mostly CO on transition metals, and amines and ethers on group 13), ωB97M-V is off by a mean of 13 kJ/mol (12%), and misses the marks that were set beforehand. Its changes between like molecules are 52% off, and 23 of the 27 clear ones have the right sign. The other methods' mean errors are PBE0-D3(BJ) 14% (a miss), r²SCAN-D4 17% (a miss), ωB97M(2) 27% (a miss), CCSD(T) 9.9% on 18. CCSD(T)'s leaves out 2 cases with a free Cu atom or opposed spins, withheld by a rule made after this check showed that such values can be far off.", "check_of_the_search": "Of 139 random reactions that were searched again, with 2.5 times the effort and other random starts, 0 of 263 species and 2 of 32 saddles came out over 4 kJ/mol lower. The largest fall in a barrier was 41 kJ/mol (13%). The reaction enthalpies moved by a mean of 0.1 kJ/mol (0.04%). That leaves out 1 whose repeat hadn't ended.", "doubts": ["Some of these results are doubtful; see the notes after them."], "products_less_reactants": {"enthalpy_at_298_K_kJ_per_mol": {"ωB97M-V": 86.2, "PBE0-D3(BJ)": 89.1, "r²SCAN-D4": 91.3, "ωB97M(2)": 89.4, "CCSD(T)": 90.2}, "agreement": "The 5 values agree on its sign. They span 5 kJ/mol, or 6% of ωB97M-V's.", "its_parts_kJ_per_mol": {"ωB97M-V electronic energy": 90.7, "spin–orbit shift": -0.2, "PBE0-D3(BJ) zero-point energy": -3.7, "heating to 298 K": -0.7}, "PBE0-D3(BJ)_entropy_at_298_K_J_per_mol_K": 111, "ωB97M-V_Gibbs_energy_at_1_bar_kJ_per_mol": {"298 K": 53, "500 K": 29, "700 K": 4}, "D3(BJ)_dispersion's_part_of_PBE0's_value_kJ_per_mol": 7.3}, "the_broken_bond_in_PBE0-D3(BJ)": {"ligand": "NCMe", "distances_Å": {"Ni–N": 1.965}, "bond_order": 0.29, "relaxed_force_constant_N_per_m": 119, "ligand's_intrinsic_charge_e": 0.11, "ligand's_Bader_charge_e": 0.1, "electronic_energy_to_part_the_unrelaxed_fragments_kJ_per_mol": 109, "their_relaxation_afterwards_kJ_per_mol": {"the rest": -15, "the ligand": 0}}, "ceilings_on_the_rate": {"method": "A rough ceiling, as no path was searched: the equilibrium constant, times the rate at which the two products would rejoin if every collision of hard spheres 5 Å across did so, and at most kT/h. A barrier to rejoining, a change of spin or the need to line up makes the real rate lower, perhaps by powers of ten. It's the forward rate alone, in the high-pressure limit, so a small molecule at a reactor's pressure can be far slower, and a surface far faster. The rates aren't checked against measurements, and an error of 10 kJ/mol changes one 8-fold at 300 °C. The methods share their entropies, whose error can be tenfold too, and isn't in the spread.", "200 °C": {"log10_of_the_rate_per_s": {"ωB97M-V": 6.3, "PBE0-D3(BJ)": 6.0, "r²SCAN-D4": 5.8, "ωB97M(2)": 6.0, "CCSD(T)": 5.9}, "spread_across_methods_in_powers_of_ten": 0.6, "in_ωB97M-V": {"set_by": "the products' parting", "ΔH_kJ_per_mol": 84, "log10_of_the_prefactor_of_exp(−ΔH/RT)_per_s": 15.6}}, "300 °C": {"log10_of_the_rate_per_s": {"ωB97M-V": 8.0, "PBE0-D3(BJ)": 7.7, "r²SCAN-D4": 7.5, "ωB97M(2)": 7.7, "CCSD(T)": 7.6}, "spread_across_methods_in_powers_of_ten": 0.5, "in_ωB97M-V": {"set_by": "the products' parting", "ΔH_kJ_per_mol": 83, "log10_of_the_prefactor_of_exp(−ΔH/RT)_per_s": 15.6}}, "400 °C": {"log10_of_the_rate_per_s": {"ωB97M-V": 9.2, "PBE0-D3(BJ)": 8.9, "r²SCAN-D4": 8.8, "ωB97M(2)": 8.9, "CCSD(T)": 8.9}, "spread_across_methods_in_powers_of_ten": 0.4, "in_ωB97M-V": {"set_by": "the products' parting", "ΔH_kJ_per_mol": 82, "log10_of_the_prefactor_of_exp(−ΔH/RT)_per_s": 15.5}}}, "species": [{"species": "NiCl2(NCMe)", "name": "(acetonitrile)dichloronickel", "formula": "C2H3Cl2NNi", "spin": "triplet", "⟨S²⟩_in_ωB97M-V": 2.006, "spins_tried": ["singlet", "triplet"], "electronic_energies_of_other_low_spins_over_this_one_kJ_per_mol": {"broken-symmetry singlet (a mixture of spins, with ⟨S²⟩ = 0.85 in ωB97M-V)": {"ωB97M-V": 53.8, "PBE0-D3(BJ)": 46.8, "r²SCAN-D4": 45.4, "ωB97M(2)": 35.3}}, "starts_relaxed": {"by the learned potential": 98, "by DFT, until clearly higher": 3}, "in_PBE0-D3(BJ)": {"bonds_to_the_centre": [{"ligand": "Cl", "count": 2, "distances_Å": {"Ni–Cl": 2.121}, "bond_order": 0.57, "relaxed_force_constant_N_per_m": 209, "ligand's_intrinsic_charge_e": -0.65}, {"ligand": "NCMe", "count": 1, "distances_Å": {"Ni–N": 1.965}, "bond_order": 0.29, "relaxed_force_constant_N_per_m": 119, "ligand's_intrinsic_charge_e": 0.11}], "angles_degrees": {"Cl–Ni–Cl": [153], "Cl–Ni–N": [103]}, "centre's_charge_e": {"intrinsic": 1.18, "Bader": 1.14}, "centre's_intrinsic_spin_population": 1.69, "dipole_moment_D": 8.79, "highest_filled_level_eV": -7.55, "orbital_gap_eV": 4.3, "zero_point_energy_kJ_per_mol": 129.2, "entropy_at_298_K_J_per_mol_K": 415, "strongest_harmonic_infrared_bands_[cm⁻¹,km/mol]": [[110, 24], [340, 12], [454, 128], [1455, 27], [2444, 45]], "atoms_Å": "Ni 0.000 0.000 0.000; Cl -0.362 -1.400 -1.552; Cl 1.091 1.573 0.913; C -3.395 -0.795 2.921; C -2.318 -0.539 1.998; N -1.464 -0.336 1.266; H -2.996 -0.889 3.931; H -4.105 0.032 2.892; H -3.905 -1.718 2.645"}}, {"species": "NiCl2", "name": "nickel dichloride", "formula": "Cl2Ni", "spin": "triplet", "⟨S²⟩_in_ωB97M-V": 2.007, "spins_tried": ["singlet", "triplet"], "electronic_energies_of_other_low_spins_over_this_one_kJ_per_mol": {"broken-symmetry singlet (a mixture of spins, with ⟨S²⟩ = 1.00 in ωB97M-V)": {"ωB97M-V": 66.2, "PBE0-D3(BJ)": 56.2, "r²SCAN-D4": 55.9, "ωB97M(2)": 49.9}}, "starts_relaxed": {"by the learned potential": 14, "by DFT, until clearly higher": 7}, "in_PBE0-D3(BJ)": {"bonds_to_the_centre": [{"ligand": "Cl", "count": 2, "distances_Å": {"Ni–Cl": 2.054}, "bond_order": 0.73, "relaxed_force_constant_N_per_m": 266, "ligand's_intrinsic_charge_e": -0.55}], "angles_degrees": {"Cl–Ni–Cl": [180]}, "centre's_charge_e": {"intrinsic": 1.11, "Bader": 1.05}, "centre's_intrinsic_spin_population": 1.67, "dipole_moment_D": 0.0, "highest_filled_level_eV": -9.29, "orbital_gap_eV": 4.77, "zero_point_energy_kJ_per_mol": 6.3, "entropy_at_298_K_J_per_mol_K": 284, "strongest_harmonic_infrared_bands_[cm⁻¹,km/mol]": [[526, 133]], "atoms_Å": "Ni 0.000 0.000 0.000; Cl -1.714 0.454 1.037; Cl 1.713 -0.454 -1.037"}}, {"species": "MeCN", "name": "acetonitrile", "formula": "C2H3N", "smiles": "CC#N", "spin": "singlet"}], "notes_on_the_results": {"doubts": ["The DFT code warned of NiCl2 in CCSD(T) (reference not lowest), so that method's value is less sure."]}, "run_times": ["search over shapes, conformers and spins, with the learned potential OrbMol-v2, 3 runs (3 to 9 atoms): 12 to 109 s each on 4 vCPUs (AMD EPYC).", "PBE0-D3(BJ) relaxations and vibrations, in the DFT code, 3 runs (3 to 9 atoms): 22 to 1,283 s each on 4 vCPUs (AMD EPYC).", "single points in four functionals, with PBE0's charges and bond orders, in the DFT code, 5 runs (3 to 9 atoms): 14 to 456 s each on 4 vCPUs (AMD EPYC).", "CCSD(T) in a triple-zeta basis, and MP2 in a quadruple-zeta one, in the DFT code (9 atoms): 569 s on 16 vCPUs (AMD EPYC).", "CCSD(T) in a triple-zeta basis, and MP2 in a quadruple-zeta one, in the DFT code, 3 runs (3 to 6 atoms): 6 to 153 s each on 4 vCPUs (AMD EPYC, Intel Xeon).", "PBE0-D3(BJ) single points of the two unrelaxed fragments, in the DFT code (3 atoms): 20 s on 4 vCPUs (AMD EPYC)."]}